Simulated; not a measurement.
{"formula": "Ca2Ge7O16", "space_group": "P-4b2", "property": "Raman spectrum", "method": {"name": "harmonic modes at Γ, from force constants, Born charges and Raman tensors by perturbation theory in r²SCAN, with Placzek's formula for a powder's areas at 532 nm and 300 K, off resonance", "program": "The DFT code, with our own scripts for the modes, their symmetries and their areas", "known_error": "In our tests on 40 insulators, half of 110 measured Raman lines were met within 1.4%, and nine in ten within 7%; the line of largest area was the one that is measured strongest in 8 of 10 crystals (whose spectra we took from memory), and no efficiency was set against a measured one."}, "notes": ["Strongest means of largest area. Widths aren't calculated, and a narrow line may stand taller.", "Only a few kinds of bond are examined in naming a mode's motion, so it may also stretch others.", "The remaining notes are on the crystal's structure and ground state.", "The gap in r²SCAN is typically 20 to 30% too narrow, by our tests."], "caution": "Some of these results are doubtful; see the notes after them.", "values": {"lines_allowed_by_symmetry": 90, "strongest_line_cm-1": 438, "strongest_line_percent_of_area": 23, "strongest_line_efficiency_1e-9_per_cm_per_sr": 74, "total_efficiency_1e-9_per_cm_per_sr": 320, "lines": [{"frequency_cm-1": 43, "symmetry": "B2", "area_percent_of_strongest": null, "kinetic_energy_and_motion": "Ge 41%, O 31%, Ca 28%"}, {"frequency_cm-1": 85, "symmetry": "E", "area_percent_of_strongest": 10, "kinetic_energy_and_motion": "Ge 64%, O 32%"}, {"frequency_cm-1": 103, "symmetry": "E", "area_percent_of_strongest": "<1", "kinetic_energy_and_motion": "Ge 66%, O 28%"}, {"frequency_cm-1": 111, "symmetry": "B1", "area_percent_of_strongest": 6, "kinetic_energy_and_motion": "O 61%, Ge 39%"}, {"frequency_cm-1": 112, "symmetry": "A1", "area_percent_of_strongest": 1, "kinetic_energy_and_motion": "Ge 68%, O 25%"}, {"frequency_cm-1": 113, "symmetry": "E", "area_percent_of_strongest": 3, "kinetic_energy_and_motion": "Ca 51%, O 29%, Ge 20%"}, {"frequency_cm-1": 115, "symmetry": "B2", "area_percent_of_strongest": "<1", "kinetic_energy_and_motion": "O 48%, Ge 43%"}, {"frequency_cm-1": 132, "symmetry": "E", "area_percent_of_strongest": "<1", "kinetic_energy_and_motion": "Ge 60%, O 25%, Ca 16%"}, {"frequency_cm-1": 150, "symmetry": "E", "area_percent_of_strongest": 1, "kinetic_energy_and_motion": "O 50%, Ge 49%"}, {"frequency_cm-1": 153, "symmetry": "B1", "area_percent_of_strongest": "<1", "kinetic_energy_and_motion": "Ge 77%, O 21%"}, {"frequency_cm-1": 156, "symmetry": "B2", "area_percent_of_strongest": 5, "kinetic_energy_and_motion": "Ca 53%, Ge 34%"}, {"frequency_cm-1": 169, "symmetry": "A1", "area_percent_of_strongest": 3, "kinetic_energy_and_motion": "Ge 72%, O 16%"}, {"frequency_cm-1": 171, "symmetry": "E", "area_percent_of_strongest": "<1", "kinetic_energy_and_motion": "Ge 45%, O 29%, Ca 26%"}, {"frequency_cm-1": 182, "symmetry": "B2", "area_percent_of_strongest": "<1", "kinetic_energy_and_motion": "Ca 61%, O 23%, Ge 15%"}, {"frequency_cm-1": 184, "symmetry": "E", "area_percent_of_strongest": "<1", "kinetic_energy_and_motion": "Ge 48%, Ca 30%, O 22%"}, {"frequency_cm-1": 188, "symmetry": "B1", "area_percent_of_strongest": "<1", "kinetic_energy_and_motion": "O 59%, Ge 41%"}, {"frequency_cm-1": 204, "symmetry": "B2", "area_percent_of_strongest": 1, "kinetic_energy_and_motion": "O 61%, Ge 38%"}, {"frequency_cm-1": 209, "symmetry": "E", "area_percent_of_strongest": 2, "kinetic_energy_and_motion": "O 53%, Ca 24%, Ge 23%"}, {"frequency_cm-1": 212, "symmetry": "A1", "area_percent_of_strongest": "<1", "kinetic_energy_and_motion": "O 50%, Ge 50%"}, {"frequency_cm-1": 214, "symmetry": "E", "area_percent_of_strongest": "<1", "kinetic_energy_and_motion": "O 47%, Ge 47%"}, {"frequency_cm-1": 218, "symmetry": "B2", "area_percent_of_strongest": 2, "kinetic_energy_and_motion": "O 75%, Ge 15%"}, {"frequency_cm-1": 218, "symmetry": "B1", "area_percent_of_strongest": "<1", "kinetic_energy_and_motion": "Ge 65%, O 30%"}, {"frequency_cm-1": 225, "symmetry": "E", "area_percent_of_strongest": 3, "kinetic_energy_and_motion": "O 60%, Ge 28%"}, {"frequency_cm-1": 231, "symmetry": "A1", "area_percent_of_strongest": 21, "kinetic_energy_and_motion": "Ge 53%, O 44%"}, {"frequency_cm-1": 238, "symmetry": "E", "area_percent_of_strongest": 4, "kinetic_energy_and_motion": "O 75%"}, {"frequency_cm-1": 253, "symmetry": "E", "area_percent_of_strongest": "<1", "kinetic_energy_and_motion": "Ge 58%, O 37%"}, {"frequency_cm-1": 258, "symmetry": "B2", "area_percent_of_strongest": "<1", "kinetic_energy_and_motion": "Ge 59%, O 39%"}, {"frequency_cm-1": 259, "symmetry": "B1", "area_percent_of_strongest": "<1", "kinetic_energy_and_motion": "O 57%, Ge 27%, Ca 17%"}, {"frequency_cm-1": 266, "symmetry": "E", "area_percent_of_strongest": 3, "kinetic_energy_and_motion": "Ge 57%, O 26%, Ca 17%"}, {"frequency_cm-1": 270, "symmetry": "E", "area_percent_of_strongest": "<1", "kinetic_energy_and_motion": "O 53%, Ge 43%"}, {"frequency_cm-1": 282, "symmetry": "E", "area_percent_of_strongest": 1, "kinetic_energy_and_motion": "O 51%, Ge 26%, Ca 22%"}, {"frequency_cm-1": 282, "symmetry": "A1", "area_percent_of_strongest": 6, "kinetic_energy_and_motion": "O 56%, Ge 33%"}, {"frequency_cm-1": 296, "symmetry": "B1", "area_percent_of_strongest": 6, "kinetic_energy_and_motion": "O 63%, Ge 30%"}, {"frequency_cm-1": 299, "symmetry": "B2", "area_percent_of_strongest": "<1", "kinetic_energy_and_motion": "Ge 50%, O 39%"}, {"frequency_cm-1": 313, "symmetry": "E", "area_percent_of_strongest": "<1", "kinetic_energy_and_motion": "Ge 49%, O 48%"}, {"frequency_cm-1": 316, "symmetry": "E", "area_percent_of_strongest": "<1", "kinetic_energy_and_motion": "O 82%"}, {"frequency_cm-1": 316, "symmetry": "B1", "area_percent_of_strongest": "<1", "kinetic_energy_and_motion": "Ca 58%, O 22%, Ge 20%"}, {"frequency_cm-1": 319, "symmetry": "A1", "area_percent_of_strongest": 9, "kinetic_energy_and_motion": "O 56%, Ca 36%"}, {"frequency_cm-1": 328, "symmetry": "E", "area_percent_of_strongest": 1, "kinetic_energy_and_motion": "Ge 59%, O 30%"}, {"frequency_cm-1": 332, "symmetry": "B2", "area_percent_of_strongest": "<1", "kinetic_energy_and_motion": "O 50%, Ge 47%"}, {"frequency_cm-1": 354, "symmetry": "A1", "area_percent_of_strongest": 1, "kinetic_energy_and_motion": "O 50%, Ge 27%, Ca 23%"}, {"frequency_cm-1": 355, "symmetry": "B2", "area_percent_of_strongest": "<1", "kinetic_energy_and_motion": "Ge 69%, O 23%"}, {"frequency_cm-1": 365, "symmetry": "E", "area_percent_of_strongest": 2, "kinetic_energy_and_motion": "O 65%, Ge 27%"}, {"frequency_cm-1": 381, "symmetry": "B1", "area_percent_of_strongest": "<1", "kinetic_energy_and_motion": "O 86%"}, {"frequency_cm-1": 383, "symmetry": "E", "area_percent_of_strongest": "<1", "kinetic_energy_and_motion": "O 52%, Ge 24%, Ca 24%"}, {"frequency_cm-1": 391, "symmetry": "E", "area_percent_of_strongest": 1, "kinetic_energy_and_motion": "O 81%, Ge 19%"}, {"frequency_cm-1": 394, "symmetry": "A1", "area_percent_of_strongest": 4, "kinetic_energy_and_motion": "O 87%"}, {"frequency_cm-1": 397, "symmetry": "B2", "area_percent_of_strongest": 1, "kinetic_energy_and_motion": "O 87%"}, {"frequency_cm-1": 438, "symmetry": "A1", "area_percent_of_strongest": 100, "kinetic_energy_and_motion": "O 95%"}, {"frequency_cm-1": 441, "symmetry": "B1", "area_percent_of_strongest": 1, "kinetic_energy_and_motion": "O 94%"}, {"frequency_cm-1": 445, "symmetry": "B2", "area_percent_of_strongest": "<1", "kinetic_energy_and_motion": "O 97%; stretches Ge–O"}, {"frequency_cm-1": 454, "symmetry": "A1", "area_percent_of_strongest": 2, "kinetic_energy_and_motion": "O 88%"}, {"frequency_cm-1": 456, "symmetry": "B1", "area_percent_of_strongest": 1, "kinetic_energy_and_motion": "O 96%; stretches Ge–O"}, {"frequency_cm-1": 467, "symmetry": "E", "area_percent_of_strongest": 6, "kinetic_energy_and_motion": "O 94%"}, {"frequency_cm-1": 476, "symmetry": "E", "area_percent_of_strongest": "<1", "kinetic_energy_and_motion": "O 85%"}, {"frequency_cm-1": 493, "symmetry": "A1", "area_percent_of_strongest": 33, "kinetic_energy_and_motion": "O 81%, Ge 18%"}, {"frequency_cm-1": 509, "symmetry": "E", "area_percent_of_strongest": 1, "kinetic_energy_and_motion": "O 72%, Ge 28%"}, {"frequency_cm-1": 511, "symmetry": "E", "area_percent_of_strongest": 1, "kinetic_energy_and_motion": "O 83%, Ge 17%"}, {"frequency_cm-1": 511, "symmetry": "B2", "area_percent_of_strongest": "<1", "kinetic_energy_and_motion": "O 78%, Ge 21%; stretches Ge–O"}, {"frequency_cm-1": 521, "symmetry": "E", "area_percent_of_strongest": "<1", "kinetic_energy_and_motion": "O 75%, Ge 25%; stretches Ge–O"}, {"frequency_cm-1": 525, "symmetry": "A1", "area_percent_of_strongest": 23, "kinetic_energy_and_motion": "O 82%, Ge 18%; stretches Ge–O"}, {"frequency_cm-1": 531, "symmetry": "B1", "area_percent_of_strongest": 2, "kinetic_energy_and_motion": "O 68%, Ge 32%"}, {"frequency_cm-1": 540, "symmetry": "B2", "area_percent_of_strongest": 1, "kinetic_energy_and_motion": "O 60%, Ge 39%; stretches Ge–O"}, {"frequency_cm-1": 550, "symmetry": "E", "area_percent_of_strongest": 1, "kinetic_energy_and_motion": "O 88%; stretches Ge–O"}, {"frequency_cm-1": 563, "symmetry": "B2", "area_percent_of_strongest": "<1", "kinetic_energy_and_motion": "O 87%; stretches Ge–O"}, {"frequency_cm-1": 585, "symmetry": "E", "area_percent_of_strongest": "<1", "kinetic_energy_and_motion": "O 94%"}, {"frequency_cm-1": 585, "symmetry": "B1", "area_percent_of_strongest": "<1", "kinetic_energy_and_motion": "O 89%"}, {"frequency_cm-1": 594, "symmetry": "A1", "area_percent_of_strongest": 79, "kinetic_energy_and_motion": "O 99%"}, {"frequency_cm-1": 607, "symmetry": "E", "area_percent_of_strongest": 1, "kinetic_energy_and_motion": "O 88%; stretches Ge–O"}, {"frequency_cm-1": 611, "symmetry": "B1", "area_percent_of_strongest": "<1", "kinetic_energy_and_motion": "O 84%; stretches Ge–O"}, {"frequency_cm-1": 696, "symmetry": "B2", "area_percent_of_strongest": "<1", "kinetic_energy_and_motion": "O 88%; stretches Ge–O"}, {"frequency_cm-1": 700, "symmetry": "E", "area_percent_of_strongest": 2, "kinetic_energy_and_motion": "O 86%; stretches Ge–O"}, {"frequency_cm-1": 713, "symmetry": "E", "area_percent_of_strongest": "<1", "kinetic_energy_and_motion": "O 87%; stretches Ge–O"}, {"frequency_cm-1": 719, "symmetry": "E", "area_percent_of_strongest": "<1", "kinetic_energy_and_motion": "O 88%; stretches Ge–O"}, {"frequency_cm-1": 735, "symmetry": "B2", "area_percent_of_strongest": "<1", "kinetic_energy_and_motion": "O 84%, Ge 16%; stretches Ge–O"}, {"frequency_cm-1": 762, "symmetry": "A1", "area_percent_of_strongest": 8, "kinetic_energy_and_motion": "O 88%; stretches Ge–O"}, {"frequency_cm-1": 776, "symmetry": "E", "area_percent_of_strongest": 5, "kinetic_energy_and_motion": "O 90%; stretches Ge–O"}, {"frequency_cm-1": 780, "symmetry": "B1", "area_percent_of_strongest": "<1", "kinetic_energy_and_motion": "O 88%; stretches Ge–O"}, {"frequency_cm-1": 786, "symmetry": "A1", "area_percent_of_strongest": 3, "kinetic_energy_and_motion": "O 91%; stretches Ge–O"}, {"frequency_cm-1": 786, "symmetry": "B1", "area_percent_of_strongest": "<1", "kinetic_energy_and_motion": "O 94%; stretches Ge–O"}, {"frequency_cm-1": 797, "symmetry": "A1", "area_percent_of_strongest": "<1", "kinetic_energy_and_motion": "O 96%; stretches Ge–O"}, {"frequency_cm-1": 806, "symmetry": "E", "area_percent_of_strongest": 11, "kinetic_energy_and_motion": "O 90%; stretches Ge–O"}, {"frequency_cm-1": 818, "symmetry": "B2", "area_percent_of_strongest": 2, "kinetic_energy_and_motion": "O 90%; stretches Ge–O"}, {"frequency_cm-1": 824, "symmetry": "B1", "area_percent_of_strongest": 2, "kinetic_energy_and_motion": "O 95%; stretches Ge–O"}, {"frequency_cm-1": 833, "symmetry": "E", "area_percent_of_strongest": 2, "kinetic_energy_and_motion": "O 92%; stretches Ge–O"}, {"frequency_cm-1": 833, "symmetry": "A1", "area_percent_of_strongest": 30, "kinetic_energy_and_motion": "O 95%; stretches Ge–O"}, {"frequency_cm-1": 855, "symmetry": "E", "area_percent_of_strongest": "<1", "kinetic_energy_and_motion": "O 93%; stretches Ge–O"}, {"frequency_cm-1": 857, "symmetry": "B2", "area_percent_of_strongest": "<1", "kinetic_energy_and_motion": "O 96%; stretches Ge–O"}, {"frequency_cm-1": 871, "symmetry": "E", "area_percent_of_strongest": 3, "kinetic_energy_and_motion": "O 89%; stretches Ge–O"}, {"frequency_cm-1": 871, "symmetry": "B1", "area_percent_of_strongest": "<1", "kinetic_energy_and_motion": "O 93%; stretches Ge–O"}], "optical_modes_by_where_symmetry_allows_them": {"Raman": "17A1 + 17B1", "Raman and infrared": "19B2 + 37E", "neither Raman nor infrared": "20A2"}, "mean_electronic_permittivity": 3.3}, "structure": {"cell": {"a": 11.372, "c": 4.651}, "sites": [["Ca", "4g", 0.1648, 0.6648, 0], ["Ge", "2d", 0, 0.5, 0.5], ["Ge", "4g", 0.3664, 0.8664, 0], ["Ge", "8i", 0.0666, 0.1875, 0.4904], ["O", "8i", 0.001, 0.3833, 0.2519], ["O", "8i", 0.0279, 0.2806, 0.7759], ["O", "8i", 0.0678, 0.8598, 0.3387], ["O", "8i", 0.1698, 0.2343, 0.2311]], "relaxed_in": "r²SCAN", "starting_structure": "a measured one from the Crystallography Open Database"}, "ground_state": {"method": "r²SCAN", "program": "dft", "energy_above_hull_meV_per_atom": 2, "magnetic_order": "none"}, "notes_on_the_results": {"notes": ["Its lines under 50 cm⁻¹ aren't counted among the strongest, in the shares or in the efficiencies. They lie close to the laser's own line, and their areas go nearly as the inverse square of an unsure frequency. As calculated, and in percent of the strongest line above 50 cm⁻¹, the area is 33 at 43 cm⁻¹.", "The line at 594 cm⁻¹ is 79% as strong as the strongest, so the calculation's error could make them change places.", "In the vibration at 438 cm⁻¹, with the largest move of an atom taken as 0.1 Å, the first-order changes of length include −0.02 to +0.03 Å for Ge–O (1.75 to 1.92 Å long, and changing most at 1.87) and −0.05 to +0.08 Å for Ca–O (2.29 to 2.51 Å long, and changing most at 2.29).", "For the three strongest lines above 50 cm⁻¹, the sites with at least 15% of the kinetic energy are: O1 (45%), O3 (27%) and O2 (19%) in the A1 line at 438 cm⁻¹; O4 (51%), O1 (29%) and O2 (18%) in the A1 line at 594 cm⁻¹; O3 (55%), Ge3 (17%) and O2 (17%) in the A1 line at 493 cm⁻¹. An element's sites are numbered in the structure's order.", "Polar modes are given at their transverse frequencies, with only the Raman area that is scattered within about 15 cm⁻¹ of those. Their longitudinal and oblique waves scatter at other frequencies, up to 882 cm⁻¹, and are left out of the lines, the total and the shares.", "A separate calculation of its harmonic spectrum, by frozen waves, found no imaginary mode at its own wavevectors."]}, "run_times": {"this_property": ["r²SCAN DFPT Γ-point phonons, permittivity and Born charges with their ground state (50 atoms, 16 k-points, further k-points of its own for the field's response): 3.5 min on 16 vCPUs (AMD EPYC).", "r²SCAN DFPT Raman tensors and χ⁽²⁾ with their ground state (50 atoms, 6 k-points, 24-point k-mesh for the density and further k-points of its own for the field's response): 6.3 min on 16 vCPUs (AMD EPYC).", "Together these used 2.6 vCPU-hours."]}}